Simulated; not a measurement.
{"formula": "ZrS2", "space_group": "P-3m1", "property": "point defect", "of": {"defect": "Hf on Zr's site"}, "method": {"name": "HSE06 supercell at one k-point, with the atoms relaxed from where r²SCAN+rVV10 left them after a search in PBEsol, and corrected for its size, with r²SCAN+rVV10's changes of energy in a larger supercell of 108 atoms", "program": "VASP 6.6.1, with our DFT code for the band gap and the permittivities, and pydefect 0.10.1 for the correction", "known_error": "This sort of defect wasn't checked systematically, but donors' levels deeper than 0.1 eV were 0.3 eV from measured ones on average, and anion vacancies' 0.5 eV; those tests had no larger supercell and no relaxation in the hybrid."}, "notes": ["Charges from +2 to −2 were calculated, in a supercell of 54 atoms whose images lie 11.0 Å apart. There, at one mean-value k-point, away from Γ, VASP relaxed 16 defect structures with PBEsol, and then, with r²SCAN+rVV10, the best at each charge that the defect held. A relaxation stops, often at its first step in the second functional, once it is predicted to gain under 4 meV more in the first or 8 meV in the second, and that gain is counted. One that runs out of steps may have up to 50 meV left. The size correction (after Kumagai and Oba) uses a static permittivity of 6 to 43 by axis.", "Where Hf has a partly filled d or f shell, its levels are less sure, since its starting structures and spins are r²SCAN's, and a hybrid too can misplace such a shell.", "An electron that might trap itself beside it wasn't sought. Only the nearest neighbours are listed, so longer bonds may be left out.", "The remaining notes are on the crystal's structure and ground state.", "The gap in r²SCAN+rVV10 is typically 20 to 30% too narrow, by our tests."], "structure": {"cell": {"a": 3.674, "c": 5.862}, "sites": [["Zr", "1a", 0, 0, 0], ["S", "2d", "1/3", "2/3", 0.2461]], "relaxed_in": "r²SCAN+rVV10", "starting_structure": "a calculated one from the Materials Project"}, "values": {"host_band_gap_eV": 1.71, "stable_charges": [0], "transition_levels": []}, "ground_state": {"method": "r²SCAN+rVV10", "program": "our DFT code", "energy_above_hull_meV_per_atom": 0, "magnetic_order": "none"}, "notes_on_the_results": {"notes": ["VASP then relaxed the perfect cell and two of the defect's structures in HSE06, on the same lattice but without dispersion forces. The perfect cell's atoms moved by up to 0.02 Å, which gained 0.05 eV, and the defect's structures were given the same moves beforehand. The valence-band top is the perfect cell's highest level, moved by r²SCAN's step from its k-point to the true top. The gap of 1.71 eV is HSE06's by our DFT code on r²SCAN's structure, plus the 0.04 eV by which relaxing widened it at the cell's k-point.", "With r²SCAN+rVV10, VASP also relaxed the states that are stable or nearly so in a larger supercell, of 108 atoms whose images lie 14.0 Å apart, and corrected them likewise. That changed their energies by 0.00 eV at 0. HSE06 wasn't run in that cell, and its energies at those charges are given the same changes.", "The defect is neutral at every Fermi level, with no level found in the gap. No positive state was found to be stable in the gap (though the crossing (+2/0) lies only 0.40 eV inside the valence band). No negative state was found to be stable in the gap.", "Counting from the valence-band top, the study from r²SCAN+rVV10's energies, in HSE06's gap of 1.67 eV on r²SCAN's structure, has no level in the gap.", "At a charge of 0, it has 6 S at 2.53 Å, where Zr had 6 S at 2.56 Å.", "The defect's own relaxation in HSE06 gained 0.02 eV at +2 and 0.00 eV at 0."]}, "run_times": {"this_property": ["Our DFT code, r²SCAN single point, 2 runs (3 atoms): 5 s (144 k-points) and 6 s (700 k-points) on 4 vCPUs (AMD EPYC).", "Our DFT code, r²SCAN single point with band energies, 3 runs (3 atoms): from 3 s (144 k-points, bands at 41 k-points) to 6 s (144 k-points, bands at 127 k-points) on 4 vCPUs (AMD EPYC), summing to 13 s.", "Our DFT code, HSE06 single point with band energies (3 atoms, 288 k-points, bands at 3 k-points): 21 s on 16 vCPUs (AMD EPYC).", "Our DFT code, r²SCAN DFPT Γ-point phonons, permittivity and Born charges with their ground state (3 atoms, 288 k-points, 288-point k-mesh for the density and further k-points of its own for the field's response): 17 s on 4 vCPUs (AMD EPYC).", "pydefect, finite-size charge corrections, 19 runs: 2 s each on 4 vCPUs, summing to 38 s.", "Its runs, timed or not, include those on the perfect crystal, and the semilocal search for the defect's structures."]}}